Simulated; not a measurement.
{"formula": "Y2O3", "space_group": "Ia-3", "property": "a dopant's or impurity's charge states, levels and formation energy", "of": {"defect": "interstitial Ni"}, "series": ["Guests between the atoms in Y2O3 (Ia-3)", "Ni between the atoms in different crystals"], "results": {"r²SCAN": {"method": {"name": "r²SCAN supercell at one k-point, searched from several starting structures in PBEsol, corrected for its size, and set against HSE06's band edges, with the energies of the states that are stable or nearly so from a larger supercell of 160 atoms", "program": "VASP 6.6.1 for the supercells and the alignment of the band edges, and our DFT code for the host's permittivities, gap in HSE06 and competing phases, with our own scripts for the search, the relaxations and the size correction", "known_error": "As it's run here, against 10 measured levels of interstitials (all in Si or Ge), this method was 0.08 eV off on average, or 7% of the gap (18% at worst), where guessing mid-gap is 27% off. Any that it didn't find in the gap (2) count as at its edge. That passed our mark. The tests of the method as it's run here weren't blind: the calculation, and our rules for which values count, were refined after results on those cases had been seen, though nothing was fitted to them. Formation energies were checked only for 8 interstitial 3d metals in Si, and were 0.43 eV (16%) from measured ones on average, and mostly too low.", "formation_energies": "They are VASP's, all lowered by 0.05 eV, which is our DFT code's difference from it on single points at a charge of +1, each with its own elements. That is because VASP's PAW files here are lighter. At a charge of +4 the shifted energy still lies about 0.16 eV above our DFT code's."}, "values": {"host_band_gap_in_HSE06_eV": 5.65, "stable_charges": [4, 3, 2, 1, 0, -1, -2], "transition_levels": [{"charges": "+4/+3", "above_valence_band_eV": 0.32, "below_conduction_band_eV": 5.34}, {"charges": "+3/+2", "above_valence_band_eV": 0.61, "below_conduction_band_eV": 5.04}, {"charges": "+2/+1", "above_valence_band_eV": 2.75, "below_conduction_band_eV": 2.91}, {"charges": "+1/0", "above_valence_band_eV": 3.37, "below_conduction_band_eV": 2.29}, {"charges": "0/-1", "above_valence_band_eV": 5.25, "below_conduction_band_eV": 0.41}, {"charges": "-1/-2", "above_valence_band_eV": 5.54, "below_conduction_band_eV": 0.11}], "formation_energy_with_fermi_level_at_valence_band_top_eV": {"+4": -4.0, "+3": -3.69, "+2": -3.08, "+1": -0.33, "0": 3.04, "-1": 8.29, "-2": 13.83, "-3": 19.75, "-4": 25.79}, "formation_energy_with_fermi_level_in_mid_gap_eV": 2.5, "growth_for_these_energies": {"favours_the_defect": "most", "chemical_potentials_from_elements_at_0_K_eV": {"Ni": 0.0}, "in_equilibrium_with": ["elemental Ni"]}, "unpaired_electrons": {"+4": 0, "+3": 1, "+2": 2, "+1": 1, "0": 0, "-1": 1, "-2": 2}, "capture_of_a_carrier": {"charge_before": 2, "captures": "electron", "zero_phonon_line_eV": 2.91, "relaxation_energy_eV": 1.47, "mean_phonon_energy_meV": null, "huang_rhys_factor": null, "classical_barrier_to_nonradiative_capture_eV": null, "emission_peak_if_radiative_eV": 1.43, "emission_width_at_300_K_eV": null}}, "bader_charges": {"method": "Bader's partition of r²SCAN's density in our DFT code, on VASP's structures and spins, in units of e. They are usually much smaller than formal charges.", "doubt": "For this defect, or for many in silicon, our DFT code warned of the partition, or left some electrons in basins without a nucleus. So all these charges may be far off.", "by_the_cell's_charge": {"+4": {"guest": 1.37, "nearest_neighbours": [{"element": "O", "count": 6, "mean_charge": -1.25, "in_the_perfect_crystal": -1.47}]}, "+3": {"guest": 1.22, "nearest_neighbours": [{"element": "O", "count": 6, "mean_charge": -1.33, "in_the_perfect_crystal": -1.47}]}, "+2": {"guest": 1.06, "nearest_neighbours": [{"element": "O", "count": 6, "mean_charge": -1.41, "in_the_perfect_crystal": -1.47}]}, "+1": {"guest": 0.56, "nearest_neighbours": [{"element": "O", "count": 3, "mean_charge": -1.4, "in_the_perfect_crystal": -1.47}]}, "0": {"guest": 0.04, "nearest_neighbours": [{"element": "O", "count": 2, "mean_charge": -1.38, "in_the_perfect_crystal": -1.47}]}, "−1": {"guest": -0.33, "nearest_neighbours": [{"element": "O", "count": 2, "mean_charge": -1.38, "in_the_perfect_crystal": -1.47}]}, "−2": {"guest": -0.36, "nearest_neighbours": [{"element": "O", "count": 2, "mean_charge": -1.38, "in_the_perfect_crystal": -1.47}]}}}, "second_code": {"method": "Our DFT code repeated the stable states in r²SCAN as single points on VASP's structures and spins, with its own PAW files and its own energies of the elements. It then searched each for a lower electronic state, with the spin free and the atoms held. The structures, the band edges, any change in a larger supercell and any hydrogen-like estimate are taken from the first calculation, so those aren't checked.", "levels_above_valence_band": {"(+4/+3)": {"VASP_eV": 0.32, "dft_eV": 0.37, "difference_as_percent_of_the_gap": 0.9}, "(+3/+2)": {"VASP_eV": 0.61, "dft_eV": 0.67, "difference_as_percent_of_the_gap": 0.9}, "(+2/+1)": {"VASP_eV": 2.75, "dft_eV": 2.8, "difference_as_percent_of_the_gap": 0.9}, "(+1/0)": {"VASP_eV": 3.37, "dft_eV": 3.41, "difference_as_percent_of_the_gap": 0.7}, "(0/−1)": {"VASP_eV": 5.25, "dft_eV": 5.22, "difference_as_percent_of_the_gap": -0.5}, "(−1/−2)": {"VASP_eV": 5.54, "dft_eV": 5.52, "difference_as_percent_of_the_gap": -0.3}}, "formation_energy_from_the_elements_in_mid_gap": {"VASP_eV": 2.55, "dft_eV": 2.5, "difference_as_percent": -1.9}, "search_by_charge": {"+4": "It found no state more than 0.05 eV lower.", "+3": "It found no state more than 0.05 eV lower.", "+2": "It found no state more than 0.05 eV lower.", "+1": "It found no state more than 0.05 eV lower.", "0": "It found no state more than 0.05 eV lower.", "−1": "It found no state more than 0.05 eV lower.", "−2": "It found no state more than 0.05 eV lower."}}, "g0w0": {"method": "Our DFT code ran G₀W₀ from r²SCAN, without spin–orbit coupling, on the host's own cell, with a k-mesh of 2×2×2, and on the defect's closed shells, with the supercell's 80 sites and one k-point. A closed shell's quasiparticle gives the level with the atoms held, and our own code corrects that for the cell's size, taking its charge as a point. VASP's energy of the relaxation that follows is added where an electron leaves, and subtracted where one arrives. A level that takes several electrons at once is the mean of its steps. These levels weren't converged in the cell's size or checked against measurements, and a d or f level can depend strongly on the functional from which G₀W₀ starts.", "host's_gap_eV": 6.19, "levels": {"(+4/+3)": {"r²SCAN's_level_as_percent_of_HSE06's_gap": 6, "G₀W₀'s_level_above_its_valence_band_eV": 0.49, "as_percent_of_its_gap": 8, "steps": [{"from_charge": 4, "to_charge": 3, "G₀W₀'s_level_with_the_atoms_held_eV": 1.83, "r²SCAN's_relaxation_energy_eV": 1.24, "change_in_a_larger_supercell_eV": -0.1}]}, "(+1/0)": {"r²SCAN's_level_as_percent_of_HSE06's_gap": 60, "G₀W₀'s_level_above_its_valence_band_eV": 3.88, "as_percent_of_its_gap": 63, "steps": [{"from_charge": 0, "to_charge": 1, "G₀W₀'s_level_with_the_atoms_held_eV": 2.62, "r²SCAN's_relaxation_energy_eV": 1.27, "change_in_a_larger_supercell_eV": -0.01}]}, "(0/−1)": {"r²SCAN's_level_as_percent_of_HSE06's_gap": 93, "G₀W₀'s_level_above_its_valence_band_eV": 5.7, "as_percent_of_its_gap": 92, "steps": [{"from_charge": 0, "to_charge": -1, "G₀W₀'s_level_with_the_atoms_held_eV": 6.49, "r²SCAN's_relaxation_energy_eV": 0.74, "change_in_a_larger_supercell_eV": -0.06}]}}}}, "HSE06": {"method": {"name": "HSE06 supercell at one k-point, with the atoms relaxed from where r²SCAN left them after a search in PBEsol, and also from where the other hybrid did, and corrected for its size, with r²SCAN's changes of energy in a larger supercell of 160 atoms", "program": "Our DFT code, after the semilocal runs in VASP 6.6.1, with our own scripts for the search, the relaxations and the size correction", "known_error": "As it's run here, against 9 measured levels of interstitials (all in Si or Ge), this method was 0.13 eV off on average, or 12% of the gap (28% at worst), where guessing mid-gap is 26% off. Any that it didn't find in the gap (2) count as at its edge. That missed our pass mark, since it lacked over a fifth of the levels. It gave no value for 1 more. The tests of the method as it's run here weren't blind: the calculation, and our rules for which values count, were refined after results on those cases had been seen, though nothing was fitted to them."}, "values": {"host_band_gap_eV": 5.65, "stable_charges": [3, 2, 1, 0, -1, -2], "transition_levels": [{"charges": "+3/+2", "above_valence_band_eV": 0.28, "below_conduction_band_eV": 5.37}, {"charges": "+2/+1", "above_valence_band_eV": 2.81, "below_conduction_band_eV": 2.84}, {"charges": "+1/0", "above_valence_band_eV": 3.84, "below_conduction_band_eV": 1.82}, {"charges": "0/-1", "above_valence_band_eV": 5.27, "below_conduction_band_eV": 0.38}, {"charges": "-1/-2", "above_valence_band_eV": 5.57, "below_conduction_band_eV": 0.08}], "capture_of_a_carrier": {"charge_before": 2, "captures": "electron", "zero_phonon_line_eV": 2.84, "relaxation_energy_eV": 1.49, "mean_phonon_energy_meV": null, "huang_rhys_factor": null, "classical_barrier_to_nonradiative_capture_eV": null, "emission_peak_if_radiative_eV": 1.35, "emission_width_at_300_K_eV": null}}}, "DD-RSH-CAM": {"method": {"name": "DD-RSH-CAM supercell at one k-point, with the atoms relaxed from where r²SCAN left them after a search in PBEsol, and also from where the other hybrid did, and corrected for its size, with r²SCAN's changes of energy in a larger supercell of 160 atoms", "program": "Our DFT code, after the semilocal runs in VASP 6.6.1, with our own scripts for the search, the relaxations and the size correction", "known_error": "As it's run here, against 9 measured levels of interstitials (all in Si or Ge), this method was 0.23 eV off on average, or 20% of the gap (54% at worst), and mostly too high, where guessing mid-gap is 26% off. Any that it didn't find in the gap (2) count as at its edge. That missed our pass mark, since it lacked over a fifth of the levels. It gave no value for 1 more. The tests of the method as it's run here weren't blind: the calculation, and our rules for which values count, were refined after results on those cases had been seen, though nothing was fitted to them."}, "values": {"host_band_gap_eV": 7.08, "stable_charges": [4, 3, 2, 1, 0, -1, -2, -3], "further_charges_may_be_stable": true, "transition_levels": [{"charges": "+4/+3", "above_valence_band_eV": 0.64, "below_conduction_band_eV": 6.44}, {"charges": "+3/+2", "above_valence_band_eV": 0.8, "below_conduction_band_eV": 6.28}, {"charges": "+2/+1", "above_valence_band_eV": 5.06, "below_conduction_band_eV": 2.02}, {"charges": "+1/0", "above_valence_band_eV": 6.02, "below_conduction_band_eV": 1.06}, {"charges": "0/-1", "above_valence_band_eV": 6.06, "below_conduction_band_eV": 1.03}, {"charges": "-1/-2", "above_valence_band_eV": 6.62, "below_conduction_band_eV": 0.46}, {"charges": "-2/-3", "above_valence_band_eV": 7.01, "below_conduction_band_eV": 0.07}], "capture_of_a_carrier": {"charge_before": 1, "captures": "hole", "zero_phonon_line_eV": 5.06, "relaxation_energy_eV": 2.03, "mean_phonon_energy_meV": null, "huang_rhys_factor": null, "classical_barrier_to_nonradiative_capture_eV": null, "emission_peak_if_radiative_eV": 3.03, "emission_width_at_300_K_eV": null}}}}, "agreement": "The functionals r²SCAN, HSE06 and DD-RSH-CAM agree that this defect can turn positive (a donor level) or negative (an acceptor level), but not on its charges: in r²SCAN it is stable at a charge of +4, +3, +2, +1, 0, −1 and −2; in HSE06 at +3, +2, +1, 0, −1 and −2; in DD-RSH-CAM at +4, +3, +2, +1, 0, −1, −2 and −3. A level counts here however deep it is, and needn't dope the crystal. Further charges may be stable in DD-RSH-CAM. Of the levels that can be compared, (+1/0) differs most: r²SCAN, HSE06 and DD-RSH-CAM put it 60%, 68% and 85% of the way up their gaps, and differ by 25% of the gap. These results aren't independent: the hybrids start from r²SCAN's structures and spins, or from each other's, and try no other charge, and r²SCAN takes HSE06's band edges. At a charge of +3 the two hybrids ended in different structures. Each tried the other's only where its notes say so, and no value of r²SCAN's comes from either. At a charge of +3 their spins differ, with a net moment of 1 μB in r²SCAN, 1 μB in HSE06 and 3 μB in DD-RSH-CAM.", "formation_energy_from_the_elements_in_mid_gap": {"about": "The guest comes from its element at 0 K, and any atom that it replaces returns to its own, so no compound limits their chemical potentials. The Fermi level is in the middle of HSE06's gap, and each method has its own lowest charge there. The elements have r²SCAN's structures and magnetic orders in each method, but for weak moments and moves worth under 0.05 eV, and any change that r²SCAN found in a larger supercell is added in each. Unless it's noted otherwise, the r²SCAN and rev-vdW-DF2 values are VASP's, shifted by our DFT code's difference from it on single points in r²SCAN. The HSE06 value comes from the same code and supercells as its levels, with no dispersion forces. The rev-vdW-DF2 value comes from single points in VASP on r²SCAN's structures and spins, at each charge within 0.5 eV of the lowest in r²SCAN. HSE06's and rev-vdW-DF2's formation energies haven't been checked against measurements. HSE06's value rests on elemental Ni, and a hybrid is poorly suited to a magnetic metal.", "r²SCAN": {"program": "VASP, shifted towards our DFT code", "charge": 1, "energy_eV": 2.5}, "HSE06": {"program": "our DFT code", "charge": 1, "energy_eV": 1.82, "by_charge_with_fermi_level_at_valence_band_top_eV": {"+3": -4.1, "+2": -3.82, "+1": -1.01, "0": 2.83, "−1": 8.1, "−2": 13.67}}, "rev-vdW-DF2": {"program": "VASP, shifted towards our DFT code", "charge": 1, "energy_eV": 2.76}, "agreement": {"on_the_sign": "they agree", "spread_eV": 0.94, "spread_as_percent_of_the_mean_size": 40}}, "explaining_quantities": {"about": "These are for the first supercell, and the charges that came out stable, except those whose energy is only an estimate. Each functional relaxes from the last one's structure, and stops once it's predicted to gain under 8 meV more (16 in r²SCAN, after its first step), so distances may be a few hundredths of an Å off its own minimum, or still the last one's. One k-point can split bonds that should be equal, by as much as 6% for a soft centre in a narrow gap, and so a splitting of that size doesn't show a real distortion. A guest's move off its site may be false too. Orbitals are Kohn–Sham ones at the supercell's one k-point, which misses the band edges, and count from that functional's own valence-band top with no correction for the cell's charge, so they aren't transition levels. The nearest atoms needn't all be bonded.", "host_band_edges_on_r²SCAN's_structure_with_the_mean_potentials_aligned": {"r²SCAN": {"valence_band_top_eV": 0.0, "conduction_band_bottom_eV": 4.67}, "HSE06": {"valence_band_top_eV": -0.74, "conduction_band_bottom_eV": 4.92}}, "host_static_permittivity_in_r²SCAN_principal_values": [12.8, 12.8, 12.8], "r²SCAN": {"moments_and_shares": "within VASP's atomic spheres", "by_charge": {"+4": {"nearest_atoms_Å": {"O": [1.95, 1.95, 1.95, 1.95, 1.95, 1.95]}, "largest_move_of_a_host_atom_Å": 0.44, "the_cell's_moment_μB": 0, "highest_filled_orbital": {"eV": -0.14, "percent_on_the_guest": 0}, "lowest_empty_orbital": {"eV": 1.16, "percent_on_the_guest": 52}}, "+3": {"nearest_atoms_Å": {"O": [1.95, 1.95, 1.95, 1.95, 2.26, 2.26]}, "largest_move_of_a_host_atom_Å": 0.43, "the_cell's_moment_μB": 1, "moment_on_the_guest_μB": 0.83, "highest_filled_orbital": {"eV": 0.0, "percent_on_the_guest": 26}, "lowest_empty_orbital": {"eV": 1.18, "percent_on_the_guest": 48}}, "+2": {"nearest_atoms_Å": {"O": [2.14, 2.16, 2.16, 2.16, 2.16, 2.17]}, "largest_move_of_a_host_atom_Å": 0.23, "the_cell's_moment_μB": 2, "moment_on_the_guest_μB": 1.52, "highest_filled_orbital": {"eV": 0.14, "percent_on_the_guest": 28}, "lowest_empty_orbital": {"eV": 2.78, "percent_on_the_guest": 79}}, "+1": {"no_atom_moved_in_this_functional": true, "nearest_atoms_Å": {"O": [1.87, 1.92, 1.98], "Y": [2.58]}, "largest_move_of_a_host_atom_Å": 0.26, "the_cell's_moment_μB": 1, "moment_on_the_guest_μB": 0.87, "highest_filled_orbital": {"eV": 1.71, "percent_on_the_guest": 81}, "lowest_empty_orbital": {"eV": 3.21, "percent_on_the_guest": 77}}, "0": {"nearest_atoms_Å": {"O": [1.81, 1.81, 2.69], "Y": [2.41]}, "largest_move_of_a_host_atom_Å": 0.2, "the_cell's_moment_μB": 0, "highest_filled_orbital": {"eV": 2.25, "percent_on_the_guest": 82}, "lowest_empty_orbital": {"eV": 4.85, "percent_on_the_guest": 13}}, "-1": {"nearest_atoms_Å": {"O": [1.81, 1.81], "Y": [2.34, 2.79]}, "largest_move_of_a_host_atom_Å": 0.26, "the_cell's_moment_μB": 1, "moment_on_the_guest_μB": -0.03, "highest_filled_orbital": {"eV": 4.02, "percent_on_the_guest": 16}, "lowest_empty_orbital": {"eV": 4.84, "percent_on_the_guest": 12}}, "-2": {"nearest_atoms_Å": {"O": [1.82, 1.82], "Y": [2.34, 2.79]}, "largest_move_of_a_host_atom_Å": 0.26, "the_cell's_moment_μB": 2, "moment_on_the_guest_μB": -0.03, "highest_filled_orbital": {"eV": 3.93, "percent_on_the_guest": 16}, "lowest_empty_orbital": {"eV": 4.77, "percent_on_the_guest": 12}}}}, "HSE06": {"moments_and_shares": "Hirshfeld's and Voronoi's, in our DFT code", "by_charge": {"+3": {"nearest_atoms_Å": {"O": [1.94, 1.94, 1.94, 1.94, 2.25, 2.25]}, "largest_move_of_a_host_atom_Å": 0.45, "the_cell's_moment_μB": 1, "moment_on_the_guest_μB": 0.93, "highest_filled_orbital": {"eV": -0.11, "percent_on_the_guest": 7}, "lowest_empty_orbital": {"eV": 2.43, "percent_on_the_guest": 42}}, "+2": {"nearest_atoms_Å": {"O": [2.14, 2.15, 2.15, 2.16, 2.16, 2.16]}, "largest_move_of_a_host_atom_Å": 0.23, "the_cell's_moment_μB": 2, "moment_on_the_guest_μB": 1.62, "highest_filled_orbital": {"eV": -0.03, "percent_on_the_guest": 10}, "lowest_empty_orbital": {"eV": 4.7, "percent_on_the_guest": 76}}, "+1": {"nearest_atoms_Å": {"O": [1.89, 1.94, 1.99], "Y": [2.59]}, "largest_move_of_a_host_atom_Å": 0.26, "the_cell's_moment_μB": 1, "moment_on_the_guest_μB": 0.9, "highest_filled_orbital": {"eV": 1.38, "percent_on_the_guest": 70}, "lowest_empty_orbital": {"eV": 5.52, "percent_on_the_guest": 57}}, "0": {"nearest_atoms_Å": {"O": [1.81, 1.81, 2.76], "Y": [2.41]}, "largest_move_of_a_host_atom_Å": 0.25, "the_cell's_moment_μB": 0, "highest_filled_orbital": {"eV": 2.1, "percent_on_the_guest": 69}, "lowest_empty_orbital": {"eV": 5.85, "percent_on_the_guest": 18}}, "-1": {"nearest_atoms_Å": {"O": [1.81, 1.81], "Y": [2.35, 2.8]}, "largest_move_of_a_host_atom_Å": 0.28, "the_cell's_moment_μB": 1, "moment_on_the_guest_μB": 0.01, "highest_filled_orbital": {"eV": 4.63, "percent_on_the_guest": 23}, "lowest_empty_orbital": {"eV": 5.92, "percent_on_the_guest": 17}}, "-2": {"nearest_atoms_Å": {"O": [1.81, 1.82], "Y": [2.35, 2.8]}, "largest_move_of_a_host_atom_Å": 0.28, "the_cell's_moment_μB": 2, "moment_on_the_guest_μB": 0.01, "highest_filled_orbital": {"eV": 4.55, "percent_on_the_guest": 23}, "lowest_empty_orbital": {"eV": 5.87, "percent_on_the_guest": 17}}}}, "DD-RSH-CAM": {"moments_and_shares": "Hirshfeld's and Voronoi's, in our DFT code", "by_charge": {"+4": {"nearest_atoms_Å": {"O": [2.0, 2.06, 2.07, 2.11, 2.14, 2.14]}, "largest_move_of_a_host_atom_Å": 0.51, "the_cell's_moment_μB": 0, "moment_on_the_guest_μB": 1.76, "highest_filled_orbital": {"eV": -0.15, "percent_on_the_guest": 2}, "lowest_empty_orbital": {"eV": 3.59, "percent_on_the_guest": 2}}, "+3": {"nearest_atoms_Å": {"O": [1.81, 1.81, 1.84, 1.84]}, "largest_move_of_a_host_atom_Å": 0.53, "the_cell's_moment_μB": 3, "moment_on_the_guest_μB": 2.32, "highest_filled_orbital": {"eV": -0.1, "percent_on_the_guest": 0}, "lowest_empty_orbital": {"eV": 5.49, "percent_on_the_guest": 68}}, "+2": {"nearest_atoms_Å": {"O": [2.14, 2.15, 2.15, 2.15, 2.15, 2.15]}, "largest_move_of_a_host_atom_Å": 0.24, "the_cell's_moment_μB": 2, "moment_on_the_guest_μB": 1.79, "highest_filled_orbital": {"eV": -0.07, "percent_on_the_guest": 0}, "lowest_empty_orbital": {"eV": 7.31, "percent_on_the_guest": 1}}, "+1": {"nearest_atoms_Å": {"O": [1.91, 1.95, 2.01], "Y": [2.6]}, "largest_move_of_a_host_atom_Å": 0.25, "the_cell's_moment_μB": 1, "moment_on_the_guest_μB": 0.97, "highest_filled_orbital": {"eV": 1.23, "percent_on_the_guest": 78}, "lowest_empty_orbital": {"eV": 7.38, "percent_on_the_guest": 3}}, "0": {"nearest_atoms_Å": {"O": [1.81, 1.81, 2.86], "Y": [2.41]}, "largest_move_of_a_host_atom_Å": 0.34, "the_cell's_moment_μB": 0, "moment_on_the_guest_μB": 0.44, "highest_filled_orbital": {"eV": 4.0, "percent_on_the_guest": 53}, "lowest_empty_orbital": {"eV": 7.05, "percent_on_the_guest": 21}}, "-1": {"nearest_atoms_Å": {"O": [1.85, 1.85], "Y": [2.37, 2.81]}, "largest_move_of_a_host_atom_Å": 0.29, "the_cell's_moment_μB": 1, "moment_on_the_guest_μB": -0.4, "highest_filled_orbital": {"eV": 4.96, "percent_on_the_guest": 24}, "lowest_empty_orbital": {"eV": 7.48, "percent_on_the_guest": 3}}, "-2": {"nearest_atoms_Å": {"O": [1.84, 1.85], "Y": [2.36, 2.8]}, "largest_move_of_a_host_atom_Å": 0.29, "the_cell's_moment_μB": 2, "moment_on_the_guest_μB": -0.38, "highest_filled_orbital": {"eV": 4.88, "percent_on_the_guest": 20}, "lowest_empty_orbital": {"eV": 7.43, "percent_on_the_guest": 3}}, "-3": {"nearest_atoms_Å": {"O": [1.85, 1.85], "Y": [2.37, 2.81]}, "largest_move_of_a_host_atom_Å": 0.3, "the_cell's_moment_μB": 3, "moment_on_the_guest_μB": -0.39, "highest_filled_orbital": {"eV": 4.91, "percent_on_the_guest": 7}, "lowest_empty_orbital": {"eV": 7.37, "percent_on_the_guest": 8}}}}}, "structure": {"host": {"relaxed_in": "r²SCAN", "relaxed_by": "our DFT code", "cell": {"a": 10.609}, "sites": [["Y", "8a", 0, 0, 0], ["Y", "24d", 0.2826, 0, 0.25], ["O", "48e", 0.0983, 0.1408, 0.6299]], "starting_structure": "a measured one from the Crystallography Open Database"}, "defect_in_r²SCAN": {"supercell_vectors_Å": [[0.0, 0.0, -10.609], [0.0, 10.609, 0.0], [10.609, 0.0, 0.0]], "the_16_nearest_atoms_from_the_guest_by_charge_Å": {"+4": [["O", 1.16, -1.31, -0.85], ["O", -1.31, -0.85, -1.16], ["O", -1.16, 1.31, 0.85], ["O", 0.85, 1.16, -1.31], ["O", 1.31, 0.85, 1.16], ["O", -0.86, -1.16, 1.31], ["Y", -0.29, -2.86, -0.03], ["Y", 0.28, 2.86, 0.03], ["Y", -0.03, 0.29, 2.86], ["Y", 0.03, -0.28, -2.86], ["Y", -2.86, -0.03, 0.28], ["Y", 2.86, 0.03, -0.29], ["O", -3.75, 1.14, -1.31], ["O", 3.75, -1.14, 1.31], ["O", 1.31, -3.76, 1.14], ["O", -1.31, 3.75, -1.14]], "+3": [["O", 0.86, 1.16, -1.32], ["O", -0.86, -1.16, 1.32], ["O", -1.14, 1.32, 0.88], ["O", 1.14, -1.32, -0.88], ["O", -1.51, -1.07, -1.29], ["O", 1.51, 1.07, 1.29], ["Y", 0.03, 0.33, 2.82], ["Y", -0.03, -0.33, -2.82], ["Y", 2.82, 0.05, -0.27], ["Y", -2.82, -0.05, 0.27], ["Y", -0.32, -2.85, -0.05], ["Y", 0.32, 2.85, 0.05], ["O", -1.3, 3.73, -1.14], ["O", 1.3, -3.73, 1.14], ["O", -1.15, 1.29, -3.74], ["O", 1.15, -1.29, 3.74]], "+2": [["O", 1.44, 1.0, -1.22], ["O", 1.23, -1.45, 1.02], ["O", -1.02, -1.23, -1.45], ["O", -1.24, 1.45, -1.01], ["O", 1.01, 1.23, 1.46], ["O", -1.46, -1.02, 1.24], ["Y", -0.02, 0.31, -2.8], ["Y", 2.8, 0.02, 0.32], ["Y", 0.31, 2.8, -0.02], ["Y", 0.02, -0.32, 2.8], ["Y", -0.32, -2.8, 0.02], ["Y", -2.81, -0.02, -0.32], ["O", 3.73, -1.16, -1.29], ["O", 1.15, -1.3, -3.73], ["O", -1.3, 3.73, 1.16], ["O", -1.16, 1.29, 3.73]], "+1": [["O", 1.07, 1.34, 0.74], ["O", 0.99, -0.82, -1.43], ["O", -1.32, -1.2, 0.85], ["Y", -0.4, 0.28, 2.54], ["Y", -0.39, -2.56, -0.74], ["O", -1.8, 1.58, 1.24], ["Y", -2.73, 0.24, -0.4], ["O", -1.43, 1.74, -1.66], ["Y", 2.76, 0.23, -0.35], ["Y", -0.38, 2.95, -0.04], ["O", -1.88, -1.18, -1.99], ["Y", -0.41, 0.23, -3.04], ["O", 1.13, -1.13, 3.39], ["O", 0.67, -3.61, 0.91], ["O", 3.49, -1.15, 1.26], ["Y", 2.33, 2.55, 2.29]], "0": [["O", 0.56, -1.15, -1.29], ["O", 0.56, 1.18, 1.26], ["Y", 2.41, 0.02, -0.02], ["O", -1.84, -1.49, 1.27], ["O", -1.86, 1.54, -1.31], ["Y", -0.83, 0.03, 2.7], ["Y", -0.82, 0.01, -2.72], ["Y", -0.82, -2.7, -0.36], ["Y", -0.82, 2.73, 0.32], ["Y", -3.08, 0.02, -0.02], ["O", -2.31, 1.42, 1.61], ["O", -2.31, -1.38, -1.64], ["O", 3.08, -1.37, 1.62], ["O", 3.08, 1.4, -1.65], ["O", 0.7, -1.35, 3.68], ["Y", 1.86, 2.35, 2.67]], "-1": [["O", 0.43, 1.18, 1.31], ["O", 0.44, -1.18, -1.31], ["Y", 2.34, 0.0, 0.0], ["Y", -0.9, 0.06, -2.64], ["Y", -0.91, -0.07, 2.64], ["Y", -0.91, 2.66, 0.3], ["Y", -0.91, -2.66, -0.3], ["O", -2.09, 1.57, -1.29], ["O", -2.09, -1.58, 1.3], ["Y", -3.22, -0.01, 0.0], ["O", -2.43, 1.37, 1.62], ["O", -2.42, -1.38, -1.62], ["O", 3.01, 1.39, -1.66], ["O", 3.01, -1.4, 1.66], ["O", 3.38, 1.51, 1.29], ["O", 3.38, -1.52, -1.29]], "-2": [["O", -0.42, -1.18, -1.31], ["O", -0.42, 1.17, 1.33], ["Y", -2.34, 0.02, 0.02], ["Y", 0.92, -0.1, 2.63], ["Y", 0.9, 0.08, -2.65], ["Y", 0.91, 2.65, 0.3], ["Y", 0.91, -2.67, -0.28], ["O", 2.09, 1.56, -1.3], ["O", 2.12, -1.6, 1.29], ["O", 2.44, 1.35, 1.61], ["Y", 3.23, -0.01, 0.0], ["O", 2.43, -1.38, -1.62], ["O", -3.01, 1.39, -1.66], ["O", -3.0, -1.4, 1.66], ["O", -3.37, -1.52, -1.29], ["O", -3.39, 1.52, 1.29]]}}}, "notes": {"on all the methods": ["Charges from +4 to −4 were calculated, in a supercell of 80 atoms whose images lie 10.6 Å apart. There, at one mean-value k-point, away from Γ, VASP relaxed 178 defect structures with PBEsol, and then, with r²SCAN, the best at each charge that the defect held. A relaxation stops, often at its first step in the second functional, once it is predicted to gain under 4 meV more in the first or 8 meV in the second (16 after its first step), and that gain is counted. One that runs out of steps may have up to 50 meV left. The size correction (after Kumagai and Oba) uses a static permittivity of 12.8. Of the structures in PBEsol, 108 began from random places, at charges of +4, +3, +2, +1, 0, −1, −2, −3 and −4. Where PBEsol left other forms near the best there, the lowest few were relaxed in r²SCAN too. Last, ten in PBEsol began from the best structure of a nearby charge. That stage, with its finds carried to nearby charges, lowered the first supercell's own state by 0.42 eV at +2, 0.18 eV at −2 and 0.23 eV at −3.", "Only its likeliest places and some random ones were calculated, so a lower one may have been missed.", "A guest that takes a host atom's site, and leaves that atom between the others, can count as this defect too, but the search often misses such forms. The values aren't compared with those of the two as separate defects, which may cost less.", "Only the nearest neighbours are listed, so longer bonds may be left out.", "Every value leaves out spin–orbit coupling, which in r²SCAN hardly changes the host's gap.", "The host was relaxed with its symmetry kept. On a coarser k-mesh that both codes took, VASP's gap with the supercell's PAW files differs from our DFT code's in HSE06 by −0.007 eV (−0.1%), and in DD-RSH-CAM by −0.018 eV (−0.3%).", "DD-RSH-CAM's share of exact exchange comes from the electronic permittivity in r²SCAN, and wasn't made self-consistent. Fitted to the screening in the random-phase approximation on r²SCAN's bands, its inverse range is 1.37 Å⁻¹.", "The search can still miss a lower structure. In 91 settled defects of a random sample, twelve further random starting structures at each charge that they held lowered the least energy at some Fermi level by over 0.1 eV in 11, in r²SCAN's first supercell. The median of those falls was 0.4 eV (17% of the gap), and the largest 1.9 eV. Counting unstable charges too, 27 of 424 states fell by over 0.1 eV. This record's values include no such further random structures.", "At a charge of +2, −2 and −3, the stage with random starts replaced the search's earlier state, for a gain of under 0.5 eV. That earlier state didn't go on to any larger supercell or hybrid, where it could be the lower. ", "To scale any error here, 0.1 eV is 1.8% of this crystal's gap in HSE06. The tests and other runs of ours that the methods' notes cite mostly used earlier builds of the programs."], "on r²SCAN": ["Aligned by the mean electrostatic potential, HSE06's valence-band top lies 0.74 eV below r²SCAN's, and its conduction-band bottom 0.24 eV above r²SCAN's, whose gap is 4.67 eV with the supercell's settings. Unless it is said below, a deep level stays put while those edges move, so its depth changes by that edge's shift.", "With r²SCAN, VASP also relaxed the states that are stable or nearly so in a larger supercell, of 160 atoms whose images lie 15.0 Å apart, and corrected them likewise. That changed their energies by +0.20 eV at +4, +0.10 eV at +3, +0.04 eV at +2, 0.00 eV at +1, −0.01 eV at 0, −0.06 eV at −1, −0.05 eV at −2 and +0.25 eV at −3. The results include those changes, while the structures and the relaxation that follows a capture are the first cell's. Any other charge takes the change of the nearest one that was repeated. Counting from the valence-band top, the first cell alone gave (+4/+3) at 0.42 eV; (+3/+2) at 0.68 eV; (+2/+1) at 2.78 eV; (+1/0) at 3.38 eV; (0/−1) at 5.30 eV; (−1/−2) at 5.53 eV; (−2/−3) at 5.62 eV. A still larger cell might move (+4/+3) by up to as much again, either way.", "At a charge of +2, with two unpaired electrons and 75% of the atoms' spin on one Ni, it has 6 O at 2.14 to 2.17 Å. At a charge of +1, with one unpaired electron and 84% of the atoms' spin on one Ni, it has 3 O at 1.87 to 1.98 Å. At a charge of +3, with one unpaired electron and 68% of the atoms' spin on one Ni, it has 6 O at 1.95 to 2.26 Å. At a charge of +4, it has 6 O at 1.95 Å. At a charge of 0, it has 2 O at 1.81 Å.", "At a charge of +2 the defect can capture an electron from the conduction-band bottom, which frees 2.91 eV. The atoms then rearrange, by 26.1 amu^½ Å in mass-weighted distance, and give 1.47 eV to phonons, so the emission peaks at 1.43 eV. Of that relaxation, 0.31 eV is the correction for the cell's size, mostly for the ions' polarisation beyond it. The motion and its forces are only those within the cell. An atom moves by 1.5 Å or more, even to the nearest copy of the final structure. Any error in HSE06's gap passes into these energies. So this capture's relaxation probably includes a step from one well to another, which one pair of parabolas doesn't describe, and no phonon energy, Huang–Rhys factor, barrier or width is given. This isn't the light of a transition within Ni's own d or f shells, which wasn't calculated. The electron is taken from its band's edge, though by this method it first traps itself in this crystal, by perhaps 0.41 eV, which would lower the zero-phonon line by as much. In our tests of an earlier version of this method in GaN, emission peaks were 0.15 to 0.9 eV too low, or 4 to 26% of its gap.", "Where Ni has a partly filled d or f shell, its levels are less sure, since r²SCAN misplaces such a shell. That near the conduction-band bottom, and at so high a charge, (−1/−2) may not lie in the gap at all, given the error of the correction for the cell's size.", "With the Fermi level less than 1.54 eV above the valence-band top its energy is below zero, so it would form until it had pushed the Fermi level back.", "At a charge of −3 and −4, where it isn't stable, the last carriers may be the band's own, which only so small a cell holds near the defect. The size correction reaches 2.5 eV in the first supercell, so the energy at a charge of +4 is less sure. The level (+4/+3) lies inside r²SCAN's own valence band, and would leave the gap if it moved with that edge to HSE06's. The level (+3/+2) lies inside r²SCAN's own valence band, and would leave the gap if it moved with that edge to HSE06's. The level (−1/−2) lies inside r²SCAN's own conduction band, and would leave the gap if it moved with that edge to HSE06's. By this method, the last hole at a charge of +4 and +3 is bound hardly more deeply, if at all, than one that traps itself in the perfect crystal, which gains 0.51 eV with its self-interaction avoided. So it may belong or pass to the host, and those charges may not be stable. By this method, the last electron at a charge of −1 and −2 is bound hardly more deeply, if at all, than one that traps itself in the perfect crystal, which gains perhaps 0.41 eV with its self-interaction avoided. So it may belong or pass to the host, and those charges may not be stable. Its structure at a charge of −1 and −2 isn't described here, and may differ by bonds that are broken or made. HSE06 often makes so wide a gap too narrow, by a few tenths of an eV or, in the widest, by over 2 eV, so levels may lie further from one edge or both than is given, and one just inside the true gap may be missed. The edges' error also passes into the formation energies of charged states, and of those with a shallow or localised carrier.", "The chemical potentials rest on energies at 0 K in r²SCAN, by our DFT code, of the elements, the host and any competing phases, each relaxed within its symmetry and searched for lower magnetic states in small cells. Those phases were picked from lists of known and predicted crystals by earlier calculations and learned potentials' estimates, so one may have been missed. Unmeasured cells that seem to be only the host with a little of the guest weren't counted."], "on HSE06": ["Our DFT code then relaxed the perfect cell and 14 of the defect's structures in HSE06, on the same lattice. The perfect cell's atoms hardly moved. The valence-band top and the gap of 5.65 eV are HSE06's by our DFT code for the crystal's own cell, whose atoms were relaxed likewise, but on a k-mesh and with its symmetry kept. That hardly changed the gap.", "At each structure's end our DFT code searched for a lower electronic state, with the net spin free. The atoms were held in that search, so it can miss a state that is lower only once they have moved. At a charge of −4 the state that counts is that search's, with two unpaired electrons, and lies 0.03 eV below the state with four unpaired electrons from which the search began, which is part of its gain on relaxing.", "At a charge of +4 the defect was also relaxed from the structure and spin that it has in DD-RSH-CAM, which gave no clearly lower state that it holds tightly. At a charge of +3 the defect was also relaxed from the structure and spin that it has in DD-RSH-CAM, which gave no clearly lower state that it holds tightly. At a charge of −4 the defect was also relaxed from the structure and spin that it has in DD-RSH-CAM, which gave no clearly lower state that it holds tightly. At a charge of 0 the defect was also relaxed from the structure and spin that it has in DD-RSH-CAM, which gave no clearly lower state that it holds tightly.", "With r²SCAN, VASP also relaxed the states that are stable or nearly so in a larger supercell, of 160 atoms whose images lie 15.0 Å apart, and corrected them likewise. That changed their energies by +0.20 eV at +4, +0.10 eV at +3, +0.04 eV at +2, 0.00 eV at +1, −0.01 eV at 0, −0.06 eV at −1, −0.05 eV at −2 and +0.25 eV at −3. HSE06 wasn't run in that cell, and its energies at those charges are given the same changes. A still larger cell might move a level by up to as much again, either way. Any other charge takes the change of the nearest one that was repeated.", "As the Fermi level rises through the gap, the defect's charge goes from +3 to +2, then +1, then 0, then −1, then −2. (+3/+2) lies 0.28 eV above the valence-band top and 5.37 eV below the conduction-band bottom. (+2/+1) lies 2.81 eV above the valence-band top and 2.84 eV below the conduction-band bottom. (+1/0) lies 3.84 eV above the valence-band top and 1.82 eV below the conduction-band bottom. (0/−1) lies 5.27 eV above the valence-band top and 0.38 eV below the conduction-band bottom. (−1/−2) lies 5.57 eV above the valence-band top and 0.08 eV below the conduction-band bottom.", "Counting from the valence-band top, the study from r²SCAN's energies, in the same gap, has (+4/+3) at 0.32 eV; (+3/+2) at 0.61 eV; (+2/+1) at 2.75 eV; (+1/0) at 3.37 eV; (0/−1) at 5.25 eV; (−1/−2) at 5.54 eV.", "At a charge of +2, with two unpaired electrons and 80% of the atoms' spin on one Ni, it has 6 O at 2.15 Å. At a charge of +3, with one unpaired electron and 71% of the atoms' spin on one Ni, it has 6 O at 1.94 to 2.25 Å. At a charge of +1, with one unpaired electron and 87% of the atoms' spin on one Ni, it has 3 O at 1.89 to 1.99 Å. At a charge of 0, it has 2 O at 1.81 Å. At a charge of −1, with one unpaired electron and 61% of the atoms' spin on six Y, it has 2 O at 1.81 Å.", "The defect's own relaxation in HSE06 gained 0.06 eV at +4, 0.03 eV at +3, 0.01 eV at +2, 0.02 eV at +1, 0.02 eV at 0, 0.01 eV at −1, 0.02 eV at −2, 0.01 eV at −3 and 0.04 eV at −4.", "At a charge of +2 the defect can capture an electron from the conduction-band bottom, which frees 2.84 eV. The atoms then rearrange, by 26.0 amu^½ Å in mass-weighted distance, and give 1.49 eV to phonons, so the emission peaks at 1.35 eV. Of that relaxation, 0.33 eV is the correction for the cell's size, mostly for the ions' polarisation beyond it. The motion and its forces are only those within the cell. An atom moves by 1.5 Å or more, even to the nearest copy of the final structure. Any error in HSE06's gap passes into these energies. So this capture's relaxation probably includes a step from one well to another, which one pair of parabolas doesn't describe, and no phonon energy, Huang–Rhys factor, barrier or width is given. This isn't the light of a transition within Ni's own d or f shells, which wasn't calculated. This hybrid's light, as it's calculated here, wasn't checked against measurement.", "Where Ni has a partly filled d or f shell, its levels are less sure, since its starting structures and spins come from semilocal functionals, and a hybrid too can misplace such a shell. That near the valence-band top, and at so high a charge, (+3/+2) may not lie in the gap at all, given the error of the correction for the cell's size. That near the conduction-band bottom, and at so high a charge, (−1/−2) may not lie in the gap at all, given the error of the correction for the cell's size.", "In the study in r²SCAN, the last hole at a charge of +3 is bound hardly more deeply, if at all, than one that traps itself in the perfect crystal, which gains 0.51 eV with its self-interaction avoided. So it may belong or pass to the host, and that charge may not be stable. In the study in r²SCAN, the last electron at a charge of −1 and −2 is bound hardly more deeply, if at all, than one that traps itself in the perfect crystal, which gains perhaps 0.41 eV with its self-interaction avoided. So it may belong or pass to the host, and those charges may not be stable. HSE06 often makes so wide a gap too narrow, by a few tenths of an eV or, in the widest, by over 2 eV, so levels may lie further from one edge or both than is given, and one just inside the true gap may be missed."], "on DD-RSH-CAM": ["Our DFT code then relaxed the perfect cell and twelve of the defect's structures in DD-RSH-CAM, on the same lattice. The perfect cell's atoms moved by up to 0.01 Å, which gained 0.03 eV, and the defect's structures were given the same moves beforehand. The valence-band top and the gap of 7.08 eV are DD-RSH-CAM's by our DFT code for the crystal's own cell, whose atoms were relaxed likewise, but on a k-mesh and with its symmetry kept. That hardly changed the gap. DD-RSH-CAM's share of exact exchange falls from 100% at short range to 27% at long range, which is the inverse of the crystal's electronic permittivity, and is half way between at 0.3 Å.", "At each structure's end our DFT code searched for a lower electronic state, with the net spin free. The atoms were held in that search, so it can miss a state that is lower only once they have moved. At a charge of +4 the state that counts is that search's, with opposed moments and no net spin, and lies 1.30 eV below the state with no net spin from which the search began, which is part of its gain on relaxing. At a charge of 0 the state that counts is that search's, with opposed moments and no net spin, and lies 0.07 eV below the state with no net spin from which the search began, which is part of its gain on relaxing. At a charge of −4 the state that counts is that search's, with opposed moments and no net spin, and lies 0.29 eV below the state with four unpaired electrons from which the search began, which is part of its gain on relaxing.", "At a charge of +4 the defect was also relaxed from the structure and spin that it has in HSE06, which gave no clearly lower state that it holds tightly. At a charge of 0 the defect was also relaxed from the structure and spin that it has in HSE06, which gave no clearly lower state that it holds tightly.", "With r²SCAN, VASP also relaxed the states that are stable or nearly so in a larger supercell, of 160 atoms whose images lie 15.0 Å apart, and corrected them likewise. That changed their energies by +0.20 eV at +4, +0.10 eV at +3, +0.04 eV at +2, 0.00 eV at +1, −0.01 eV at 0, −0.06 eV at −1, −0.05 eV at −2 and +0.25 eV at −3. DD-RSH-CAM wasn't run in that cell, and its energies at those charges are given the same changes. A still larger cell might move a level by up to as much again, either way. Any other charge takes the change of the nearest one that was repeated.", "As the Fermi level rises through the gap, the defect's charge goes from +4 to +3, then +2, then +1, then 0, then −1, then −2, then −3. (+4/+3) lies 0.64 eV above the valence-band top and 6.44 eV below the conduction-band bottom. (+3/+2) lies 0.80 eV above the valence-band top and 6.28 eV below the conduction-band bottom. (+2/+1) lies 5.06 eV above the valence-band top and 2.02 eV below the conduction-band bottom. (+1/0) lies 6.02 eV above the valence-band top and 1.06 eV below the conduction-band bottom. (0/−1) lies 6.06 eV above the valence-band top and 1.03 eV below the conduction-band bottom. (−1/−2) lies 6.62 eV above the valence-band top and 0.46 eV below the conduction-band bottom. (−2/−3) lies 7.01 eV above the valence-band top and 0.07 eV below the conduction-band bottom.", "Counting from the valence-band top, the study from r²SCAN's energies, in HSE06's gap of 5.7 eV, has (+4/+3) at 0.32 eV; (+3/+2) at 0.61 eV; (+2/+1) at 2.75 eV; (+1/0) at 3.37 eV; (0/−1) at 5.25 eV; (−1/−2) at 5.54 eV. That puts (+4/+3) 5.34 eV, (+3/+2) 5.04 eV, (+2/+1) 2.91 eV, (+1/0) 2.29 eV, (0/−1) 0.41 eV and (−1/−2) 0.11 eV below HSE06's conduction-band bottom.", "At a charge of +2, with two unpaired electrons and 88% of the atoms' spin on one Ni, it has 6 O at 2.15 Å. At a charge of +3, with three unpaired electrons and 77% of the atoms' spin on one Ni, it has 4 O at 1.81 to 1.84 Å. At a charge of +1, with one unpaired electron and 92% of the atoms' spin on one Ni, it has 3 O at 1.91 to 2.01 Å. At a charge of +4, it has 6 O at 2.00 to 2.14 Å. At a charge of 0, it has 2 O at 1.81 Å.", "The defect's own relaxation in DD-RSH-CAM gained 1.59 eV at +4, 0.20 eV at +3, 0.03 eV at +2, 0.04 eV at +1, 0.26 eV at 0, 0.04 eV at −1, 0.05 eV at −2, 0.04 eV at −3 and 0.43 eV at −4.", "At a charge of +1 the defect can capture a hole from the valence-band top, which frees 5.06 eV. The atoms then rearrange, by 26.1 amu^½ Å in mass-weighted distance, and give 2.03 eV to phonons, so the emission peaks at 3.03 eV. Of that relaxation, 0.44 eV is the correction for the cell's size, mostly for the ions' polarisation beyond it. The motion and its forces are only those within the cell. An atom moves by 1.5 Å or more, even to the nearest copy of the final structure. Any error in DD-RSH-CAM's gap passes into these energies. So this capture's relaxation probably includes a step from one well to another, which one pair of parabolas doesn't describe, and no phonon energy, Huang–Rhys factor, barrier or width is given. This isn't the light of a transition within Ni's own d or f shells, which wasn't calculated. This hybrid's light, as it's calculated here, wasn't checked against measurement.", "Where Ni has a partly filled d or f shell, its levels are less sure, since its starting structures and spins come from semilocal functionals, and a hybrid too can misplace such a shell. That near the conduction-band bottom, and at so high a charge, (−2/−3) may not lie in the gap at all, given the error of the correction for the cell's size.", "The charges +3 and 0 are stable by 0.08 eV at most, which is within this method's error, so they may not all be stable. In the study in r²SCAN, the last hole at a charge of +4 and +3 is bound hardly more deeply, if at all, than one that traps itself in the perfect crystal, which gains 0.51 eV with its self-interaction avoided. So it may belong or pass to the host, and those charges may not be stable. In the study in r²SCAN, the last electron at a charge of −1, −2 and −3 is bound hardly more deeply, if at all, than one that traps itself in the perfect crystal, which gains perhaps 0.41 eV with its self-interaction avoided. So it may belong or pass to the host, and those charges may not be stable. In our tests on oxides of Zn, Cd or main-group metals, DD-RSH-CAM's gap was usually wider than the measured one, in nine of them by 0.7 eV on average. So this gap may be too wide, and levels may lie nearer one edge or both than is given.", "The search can miss holes that are trapped on separate anions, and the hybrid was given a further start for them only where its notes say so, on one choice of atoms. So a state with several holes may lie lower than any here, by some tenths of an eV or more, which would move or add levels on the valence band's side.", "No charge more positive than +4 was calculated, though it may reach one, so a level may be missing, and the formation energy too high."]}, "run_times": ["HSE06 single point, with a search for lower states, in our DFT code, 2 runs (80 to 81 atoms): 388 to 2,834 s each on 8 vCPUs (AMD EPYC, Intel Xeon).", "HSE06 relaxation, with a search for lower states, in our DFT code, 16 runs (80 to 81 atoms): 232 to 7,130 s each on 8 vCPUs (AMD EPYC, Intel Xeon).", "HSE06 band edges of the host in our DFT code (40 atoms): 54 s on 16 vCPUs (AMD EPYC).", "HSE06 relaxation of the host's own cell in our DFT code (40 atoms): 318 s on 8 vCPUs (Intel Xeon).", "HSE06 band edges of the host in our DFT code (40 atoms): 151 s on 8 vCPUs (Intel Xeon).", "DD-RSH-CAM single point, with a search for lower states, in our DFT code, 2 runs (80 to 81 atoms): 528 to 1,600 s each on 8 vCPUs (AMD EPYC, Intel Xeon).", "DD-RSH-CAM relaxation, with a search for lower states, in our DFT code, 13 runs (80 to 81 atoms): 414 to 26,148 s each on 8 vCPUs (AMD EPYC, Intel Xeon).", "DD-RSH-CAM band edges of the host in our DFT code (40 atoms): 93 s on 16 vCPUs (AMD EPYC).", "DD-RSH-CAM relaxation of the host's own cell in our DFT code (40 atoms): 278 s on 8 vCPUs (AMD EPYC).", "DD-RSH-CAM band edges of the host in our DFT code (40 atoms): 675 s on 8 vCPUs (Intel Xeon).", "HSE06 single point of a reference in our DFT code (1 atoms): 104 s on 8 vCPUs (AMD EPYC).", "r²SCAN single point, with a search for lower states, in our DFT code, 8 runs (80 to 81 atoms): 51 to 825 s each on 8 vCPUs (AMD EPYC, Intel Xeon).", "r²SCAN single point of a reference in our DFT code (1 atoms): 5 s on 8 vCPUs (AMD EPYC).", "G₀W₀ of the host in our DFT code (40 atoms): 73 s on 16 vCPUs (Intel Xeon).", "G₀W₀ of a doped supercell in our DFT code, 2 runs (81 atoms): 220 to 604 s each on 16 vCPUs (Intel Xeon)."]}